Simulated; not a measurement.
{"formula": "K2Sc2HfSe6", "space_group": "C2/m", "property": "electric field gradients and quadrupole couplings", "method": {"name": "r²SCAN+rVV10", "program": "dft", "known_error": "In our tests on 74 crystals, 83 quadrupole couplings of various elements lay typically 10% from the measured ones, and within 25% four times in five, though small ones can be far off."}, "notes": ["The gradients are for atoms at rest. Vzz is the tensor's principal value of largest size. A coupling is the size of eQVzz/h, for the isotope's tabulated quadrupole moment Q (Stone, IAEA, INDC(NDS)-0833, 2021). A site's number counts its element's sites in the structure's order.", "Spin–orbit coupling is left out, which can move the gradients at and beside Hf. In our tests it moved some heavy elements' by next to nothing, and Bi's in Bi₂Se₃ by over half.", "The remaining notes are on the crystal's structure and ground state.", "The gap in r²SCAN+rVV10 is typically 20 to 30% too narrow, by our tests.", "With spin–orbit coupling a gap in r²SCAN+rVV10 is usually too narrow, so it needn't be nearer the real one than the gap without."], "caution": "Some of these results are doubtful; see the notes after them.", "structure": {"cell": {"a": 6.722, "b": 11.627, "c": 8.03, "beta": 106.42}, "sites": [["K", "4g", 0, 0.1678, 0], ["Sc", "4h", 0, 0.3328, 0.5], ["Hf", "2c", 0, 0, 0.5], ["Se", "4i", 0.2645, 0, 0.3044], ["Se", "8j", 0.232, 0.1636, 0.6965]], "relaxed_in": "r²SCAN+rVV10", "starting_structure": "a calculated one from the Alexandria database"}, "values": {"sites": {"K": {"Vzz_1e21_V_per_m2": -1.83, "asymmetry": 0.03, "isotope": "39K", "quadrupole_coupling_size_MHz": 2.67, "highest_NQR_line_MHz": 1.33}, "Sc": {"Vzz_1e21_V_per_m2": -0.25, "asymmetry": 0.55, "Vzz_axis": "at 53° to its shortest bond (to Se)", "isotope": "45Sc", "quadrupole_coupling_size_MHz": 1.32, "highest_NQR_line_MHz": 0.273}, "Hf": {"Vzz_1e21_V_per_m2": 1.35, "asymmetry": 0.81, "isotope": "177Hf", "quadrupole_coupling_size_MHz": 110, "highest_NQR_line_MHz": 22.0}, "Se1": {"Vzz_1e21_V_per_m2": 1.16, "asymmetry": 0.88}, "Se2": {"Vzz_1e21_V_per_m2": 0.95, "asymmetry": 0.84}}}, "ground_state": {"method": "r²SCAN+rVV10", "program": "dft", "energy_above_hull_meV_per_atom": 0, "magnetic_order": "none"}, "notes_on_the_results": {"notes": ["Where the asymmetry is near 1, Vzz's sign and axis say little."]}, "run_times": {"this_property": ["r²SCAN+rVV10 single point with electric field gradients (11 atoms, 180 k-points): 10 s on 16 vCPUs (AMD EPYC)."]}}